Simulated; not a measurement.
{"material": "amorphous SiO₂/largely crystalline HfO₂ with an oxide layer of 75% V and 25% W", "family": "dipole layers between amorphous silica and largely crystalline hafnia", "design": {"dopant": "W", "codopant": "V", "share": 75}, "added_cations_1e14_per_cm2": {"V": 5.44, "W": 1.81}, "method": "Learned potentials made this structure. NEP89 quenched the two films, and PET-MAD relaxed them, and then, with every mass set to 25 u, melted the middle of the stack at 5000 K, held it at 3200 K for 4.5 ps, cooled it to 1400 K in 9 ps and then to 100 K, and relaxed it. r²SCAN at 500 eV (PAW, Γ point, dipole correction) then relaxed it for up to 12 steps, towards 0.12 eV/Å. Atoms tagged 0 stayed where the potentials put them, and those tagged 2 moved as one body. The undoped stacks' and crystalline oxides' values were calculated beforehand in the DFT code, with the same PAW files. A threshold shift is the vacuum step of a blank, which is the same stack with a layer of HfO₂, less this stack's.", "check_against_measurements": "This method missed its check: for six elements, differences between mean shifts were 0.32 V off, where 0.25 was allowed and predicting no change gives 0.44. That supports a large change's direction, and not its size. The other quantities are unchecked. No measured shift was compared for V. No measured shift was compared for W.", "limits": "There is no silicon channel, gate metal or fixed charge, and the layer was put at the interface by hand. The potentials have no explicit long-range electrostatics. PET-MAD's energies favour large dipoles more than r²SCAN's do, so it probably exaggerates differences between layers. The slab's free faces can set its gap. The melt's height is fixed by an assumed volume for each oxide, which the added thickness mostly repeats.", "note": "This is one small glass. Its step scatters from glass to glass by 0.6 to 1.2 V, depending on the layer, so only the mean of many is a prediction. A state's shares are as the DFT code divides it among the atoms, and another division would give other shares.", "zero_of_the_shifts": "The blank only adds HfO₂ to HfO₂, which should shift nothing, yet its vacuum step lies 0.26 ± 0.05 V from that of the stack with no layer, for an unknown cause. So the zero of these shifts is unsure by about that much, and those from the blank were mostly more negative than the measured ones. This layer's mean shift is negative from the blank and positive from the stack with no layer, so the calculation doesn't show which way it moves a threshold.", "threshold_shift_of_all_cells_V": {"mean": -0.19, "standard_error": 0.072, "cells": 119, "mean_from_the_stack_with_no_layer": 0.081}, "r2SCAN": {"vacuum_step_hafnia_less_silica_eV": -1.978, "slab_gap_eV": 0.303, "highest_filled_state_shares": {"O": 0.94, "Si": 0.05, "Hf": 0.0, "V": 0.01, "W": 0.0}, "lowest_empty_state_shares": {"O": 0.25, "Si": 0.01, "Hf": 0.0, "V": 0.7, "W": 0.04}, "threshold_shift_V": 1.094, "largest_force_left_eV_per_angstrom": 0.107, "dopants": {"V": {"effective_coordination_number": 3.95, "oxygen_bond_angstrom": 1.724, "share_of_its_oxygens_on_Si": 0.26, "share_of_its_oxygens_on_Hf": 0.57}, "W": {"effective_coordination_number": 4.83, "oxygen_bond_angstrom": 1.865, "share_of_its_oxygens_on_Si": 0.0, "share_of_its_oxygens_on_Hf": 0.82}}, "Si_O_Si_bridges": 45, "oxygens_on_one_Si": 7, "O_O_bonds": 0}, "structure_from_the_learned_potentials": {"cell_angstrom": [10.5, 10.5, 30.0], "elements": "O Si O O O O Si O O O Si O O Si O O Si Si Si O O Si O O O Si Si O Si O O O Si O O Si Si O O Si O Si O Si O O O O Si Si O O Si O O Si O O Si O O O O O O O Si O O O Si O O O Hf O O O O O Hf O O Hf O O Hf O O O Hf O O O Hf O O O Hf O Hf O O O O O O O O O O O Hf O O Hf Hf Hf O O Hf O O Hf Hf Hf Hf Hf Hf Hf O O O Hf Hf Hf O O O O O O Hf O V O O O O O O O O O V O W O O O O O O V O V W V O O O O V", "tags": "01001000101100110111010010110011010010011000100000010010000101110110111111221222111211221221211221211122211212222211212222212122211111112111121211111111111111111111111111111", "positions_angstrom": [[7.891, 5.193, 6.318], [7.367, 3.027, 11.07], [6.822, 0.282, 8.048], [1.609, 0.13, 7.999], [0.605, 3.818, 10.106], [0.536, 1.276, 5.877], [8.693, 3.921, 6.982], [8.406, 7.182, 8.02], [5.182, 0.611, 14.67], [0.491, 7.145, 7.912], [9.69, 4.5, 9.963], [7.674, 1.899, 9.927], [2.058, 3.404, 5.368], [9.74, 7.282, 8.958], [9.768, 6.142, 10.089], [7.04, 8.925, 9.984], [4.563, 2.6, 8.257], [2.293, 8.56, 11.151], [3.343, 4.313, 13.086], [9.644, 6.299, 12.999], [5.439, 8.671, 7.751], [10.186, 10.102, 10.3], [3.94, 5.146, 5.23], [1.858, 6.798, 5.639], [2.609, 5.082, 9.702], [4.308, 0.776, 5.928], [5.48, 5.425, 11.242], [1.141, 9.694, 10.921], [6.03, 9.64, 8.902], [7.02, 7.79, 5.845], [9.083, 2.105, 16.522], [3.902, 2.971, 9.667], [7.302, 1.797, 8.314], [9.75, 8.76, 9.532], [4.41, 7.724, 5.484], [0.564, 7.515, 6.315], [7.571, 9.441, 11.445], [9.622, 7.086, 5.688], [4.414, 2.258, 5.179], [2.347, 3.5, 10.271], [6.227, 10.086, 12.097], [1.221, 1.483, 8.801], [6.127, 2.892, 8.355], [3.434, 6.524, 5.966], [4.35, 5.415, 12.421], [3.928, 3.719, 7.302], [5.436, 10.142, 5.571], [4.317, 1.161, 7.52], [8.194, 6.815, 6.439], [3.628, 3.622, 5.713], [8.135, 2.38, 7.03], [1.765, 7.491, 12.267], [0.884, 2.815, 6.297], [3.536, 6.479, 7.575], [10.236, 0.926, 9.354], [1.424, 10.497, 6.377], [8.848, 4.271, 8.543], [2.868, 0.084, 5.64], [5.616, 8.594, 6.135], [8.692, 3.947, 11.15], [0.703, 9.109, 6.058], [4.522, 3.254, 13.757], [2.547, 3.601, 11.918], [4.9, 10.354, 9.837], [10.112, 3.799, 6.209], [1.966, 1.831, 10.155], [3.436, 6.351, 9.217], [1.507, 2.741, 7.814], [4.936, 6.243, 9.955], [8.932, 10.311, 11.345], [4.745, 10.348, 11.445], [2.765, 7.739, 9.83], [4.751, 6.647, 19.025], [6.63, 8.742, 20.328], [10.108, 0.708, 23.291], [8.36, 10.092, 23.004], [9.839, 6.169, 21.001], [6.608, 9.77, 24.816], [8.359, 7.368, 22.812], [8.356, 2.118, 22.805], [6.538, 4.905, 19.459], [6.457, 3.397, 20.831], [6.142, 0.97, 17.052], [4.857, 8.622, 24.393], [9.876, 5.172, 16.383], [1.687, 0.941, 18.932], [1.357, 8.624, 24.397], [1.357, 4.846, 23.007], [3.036, 1.062, 21.177], [4.857, 10.093, 23.002], [8.357, 3.369, 24.391], [1.027, 5.21, 19.043], [8.358, 4.843, 23.005], [10.477, 10.312, 17.245], [8.264, 7.499, 20.517], [3.109, 2.077, 24.76], [3.112, 7.328, 24.769], [3.618, 9.078, 20.582], [6.608, 5.957, 23.296], [2.721, 3.504, 20.472], [8.204, 6.134, 16.705], [3.091, 5.96, 17.114], [4.855, 4.845, 23.005], [6.604, 7.329, 24.764], [6.607, 2.077, 24.758], [3.346, 6.162, 21.1], [2.429, 4.714, 14.336], [4.854, 7.37, 22.809], [9.309, 7.783, 16.778], [4.855, 2.119, 22.805], [10.104, 2.076, 24.763], [1.357, 10.094, 23.004], [3.107, 0.708, 23.29], [1.354, 7.372, 22.814], [7.146, 4.178, 17.416], [8.353, 2.284, 20.684], [8.359, 8.622, 24.395], [3.055, 5.226, 19.406], [3.106, 9.77, 24.817], [1.354, 2.121, 22.807], [4.856, 3.369, 24.39], [10.109, 9.768, 24.82], [10.105, 7.326, 24.773], [3.253, 10.179, 19.026], [10.107, 5.959, 23.298], [1.239, 2.006, 20.693], [1.356, 3.372, 24.393], [6.609, 0.706, 23.289], [3.106, 5.96, 23.297], [6.536, 0.038, 19.168], [10.451, 3.685, 21.337], [7.871, 9.742, 17.824], [6.883, 0.839, 21.064], [1.408, 5.118, 16.021], [4.859, 7.66, 20.803], [4.555, 2.521, 20.683], [6.607, 4.518, 24.818], [6.591, 6.195, 21.088], [9.576, 8.656, 19.509], [7.676, 1.762, 18.793], [4.78, 1.085, 19.312], [10.107, 4.517, 24.821], [0.456, 1.824, 17.508], [3.105, 4.518, 24.82], [5.49, 1.917, 13.44], [5.114, 9.362, 18.0], [6.956, 2.292, 12.518], [4.461, 1.297, 12.174], [2.848, 8.411, 18.068], [10.443, 8.889, 13.727], [7.925, 8.336, 12.6], [1.49, 3.204, 16.626], [6.766, 2.595, 15.185], [6.074, 3.978, 10.844], [0.529, 7.437, 13.543], [3.587, 9.311, 11.824], [4.273, 7.462, 17.225], [5.901, 6.808, 16.79], [7.598, 6.441, 14.72], [1.104, 6.923, 15.058], [10.398, 2.735, 19.13], [3.411, 0.528, 16.797], [9.991, 1.031, 21.161], [10.167, 4.72, 20.063], [7.859, 6.48, 18.778], [9.417, 9.124, 17.83], [7.363, 2.42, 16.824], [4.79, 10.388, 16.244], [4.302, 8.674, 15.789], [8.498, 4.216, 19.748], [6.815, 6.07, 11.984], [4.713, 4.039, 19.133], [7.98, 6.702, 13.099]]}, "structure_after_r2SCAN": {"cell_angstrom": [10.5, 10.5, 30.0], "elements": "O Si O O O O Si O O O Si O O Si O O Si Si Si O O Si O O O Si Si O Si O O O Si O O Si Si O O Si O Si O Si O O O O Si Si O O Si O O Si O O Si O O O O O O O Si O O O Si O O O Hf O O O O O Hf O O Hf O O Hf O O O Hf O O O Hf O O O Hf O Hf O O O O O O O O O O O Hf O O Hf Hf Hf O O Hf O O Hf Hf Hf Hf Hf Hf Hf O O O Hf Hf Hf O O O O O O Hf O V O O O O O O O O O V O W O O O O O O V O V W V O O O O V", "tags": "01001000101100110111010010110011010010011000100000010010000101110110111111221222111211221221211221211122211212222211212222212122211111112111121211111111111111111111111111111", "positions_angstrom": [[7.891, 5.193, 6.318], [7.436, 3.074, 10.991], [6.822, 0.282, 8.048], [1.609, 0.13, 7.999], [0.646, 3.857, 10.06], [0.536, 1.276, 5.877], [8.693, 3.921, 6.982], [8.406, 7.182, 8.02], [5.293, 0.699, 14.428], [0.491, 7.145, 7.912], [9.728, 4.518, 9.932], [7.734, 1.915, 9.895], [2.058, 3.404, 5.368], [9.74, 7.282, 8.958], [9.781, 6.151, 10.088], [7.031, 8.936, 9.998], [4.563, 2.6, 8.257], [2.35, 8.623, 11.12], [3.434, 4.456, 12.974], [9.773, 6.482, 12.886], [5.439, 8.671, 7.751], [10.191, 10.107, 10.286], [3.94, 5.146, 5.23], [1.858, 6.798, 5.639], [2.651, 5.12, 9.71], [4.308, 0.776, 5.928], [5.58, 5.487, 11.087], [1.155, 9.702, 10.883], [6.03, 9.64, 8.902], [7.02, 7.79, 5.845], [9.213, 2.201, 16.142], [3.915, 2.987, 9.664], [7.302, 1.797, 8.314], [9.734, 8.754, 9.55], [4.41, 7.724, 5.484], [0.564, 7.515, 6.315], [7.565, 9.497, 11.438], [9.622, 7.086, 5.688], [4.414, 2.258, 5.179], [2.37, 3.521, 10.245], [6.231, 10.181, 12.056], [1.221, 1.483, 8.801], [6.127, 2.892, 8.355], [3.434, 6.524, 5.966], [4.477, 5.511, 12.288], [3.928, 3.719, 7.302], [5.436, 10.142, 5.571], [4.317, 1.161, 7.52], [8.194, 6.815, 6.439], [3.628, 3.622, 5.713], [8.135, 2.38, 7.03], [1.881, 7.542, 12.252], [0.884, 2.815, 6.297], [3.536, 6.479, 7.575], [10.235, 0.931, 9.342], [1.424, 10.497, 6.377], [8.848, 4.271, 8.543], [2.868, 0.084, 5.64], [5.616, 8.594, 6.135], [8.761, 3.973, 11.147], [0.703, 9.109, 6.058], [4.573, 3.389, 13.677], [2.599, 3.671, 11.884], [4.899, 10.389, 9.799], [10.112, 3.799, 6.209], [1.964, 1.852, 10.152], [3.46, 6.383, 9.194], [1.507, 2.741, 7.814], [5.002, 6.28, 9.814], [8.944, 10.333, 11.339], [4.755, 10.449, 11.399], [2.837, 7.789, 9.819], [4.994, 6.771, 18.66], [6.864, 8.909, 19.929], [10.308, 0.901, 22.876], [8.561, 10.285, 22.589], [10.065, 6.315, 20.544], [6.809, 9.963, 24.4], [8.56, 7.561, 22.396], [8.556, 2.312, 22.389], [6.709, 5.067, 19.08], [6.656, 3.573, 20.448], [6.305, 1.071, 16.724], [5.058, 8.816, 23.978], [9.974, 5.258, 16.129], [1.821, 1.05, 18.555], [1.557, 8.817, 23.981], [1.557, 5.039, 22.591], [3.223, 1.23, 20.757], [5.058, 10.286, 22.586], [8.557, 3.563, 23.975], [1.236, 5.339, 18.521], [8.559, 5.036, 22.589], [10.717, 10.36, 16.788], [8.482, 7.656, 20.106], [3.309, 2.27, 24.345], [3.313, 7.522, 24.354], [3.864, 9.262, 20.22], [6.808, 6.15, 22.88], [2.906, 3.663, 20.068], [8.298, 6.222, 16.356], [3.32, 6.049, 16.819], [5.056, 5.038, 22.59], [6.805, 7.522, 24.348], [6.807, 2.271, 24.343], [3.542, 6.346, 20.695], [2.532, 4.958, 14.188], [5.054, 7.563, 22.394], [9.295, 7.94, 16.259], [5.056, 2.312, 22.389], [10.304, 2.269, 24.348], [1.557, 10.287, 22.588], [3.308, 0.901, 22.874], [1.555, 7.565, 22.399], [7.285, 4.3, 17.074], [8.551, 2.47, 20.286], [8.559, 8.815, 23.98], [3.266, 5.379, 19.02], [3.307, 9.963, 24.401], [1.554, 2.314, 22.391], [5.056, 3.563, 23.975], [10.31, 9.962, 24.404], [10.305, 7.52, 24.357], [3.411, 10.326, 18.664], [10.307, 6.153, 22.883], [1.429, 2.173, 20.274], [1.556, 3.565, 23.977], [6.81, 0.9, 22.873], [3.307, 6.153, 22.882], [6.723, 0.192, 18.794], [10.669, 3.872, 20.895], [8.121, 9.978, 17.482], [7.06, 1.025, 20.672], [1.507, 5.245, 15.89], [5.085, 7.83, 20.401], [4.754, 2.672, 20.274], [6.807, 4.711, 24.403], [6.81, 6.372, 20.702], [9.824, 8.695, 19.013], [7.832, 1.941, 18.425], [4.954, 1.22, 18.918], [10.307, 4.71, 24.405], [0.59, 1.907, 17.102], [3.306, 4.711, 24.405], [5.549, 2.067, 13.298], [5.327, 9.46, 17.628], [7.036, 2.323, 12.41], [4.506, 1.44, 12.048], [3.052, 8.503, 17.76], [10.592, 9.045, 13.634], [7.89, 8.41, 12.632], [1.652, 3.274, 16.286], [6.832, 2.714, 14.885], [6.14, 4.012, 10.766], [0.644, 7.574, 13.51], [3.598, 9.43, 11.816], [4.45, 7.568, 16.865], [6.07, 6.912, 16.422], [7.592, 6.259, 14.398], [1.223, 7.104, 15.045], [10.566, 2.883, 18.713], [3.553, 0.587, 16.502], [10.179, 1.209, 20.755], [10.372, 4.865, 19.598], [8.023, 6.624, 18.399], [9.6, 9.222, 17.358], [7.505, 2.539, 16.492], [4.941, 10.45, 15.96], [4.439, 8.767, 15.43], [8.697, 4.383, 19.338], [6.97, 6.182, 11.657], [4.901, 4.179, 18.752], [8.073, 6.727, 12.871]]}, "run_times": ["melt and quench of 2 cells with the learned potential PET-MAD, 64 runs (173 atoms): 3,516 to 6,441 s each on 4 vCPUs (AMD EPYC).", "r²SCAN relaxation, 128 runs (173 atoms): 107 to 1,546 s each on 16 vCPUs (AMD EPYC, Intel Xeon).", "HSE06 single point, 4 runs (173 atoms): 647 to 3,188 s each on 16 vCPUs (AMD EPYC, Intel Xeon)."]}